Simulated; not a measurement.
{"formula": "La3CuGeSe7", "space_group": "P6_3", "property": "second-order optical susceptibility", "method": {"name": "r²SCAN perturbation theory to third order, for the electrons at low frequency with the ions held, on the structure from r²SCAN+rVV10", "program": "The DFT code, with our own scripts for the figures over directions", "known_error": "In our tests on 17 crystals with gaps over 1.5 eV in r²SCAN, a main entry was typically 15% from the one measured with infrared light and at worst 3 times it, in NaNO₂, and small entries were far rougher."}, "notes": ["The response has local fields but no excitons, and keeps r²SCAN's own gap, which is about 1.6 eV on its k-mesh, though a mesh can miss the band edges.", "d is half of χ⁽²⁾, in Voigt's notation with x along a and z along c. Symmetry, and Kleinman's at low frequency, gives the entries that aren't listed, and all change sign in the inverted crystal.", "A powder's d is Kurtz and Perry's root mean square over orientations, which ignores phase matching. The largest d is a size, without its sign.", "Copper's filled 3d levels lie too high in r²SCAN, which often makes the gap far too narrow, so the electrons' response may be several times too large.", "The remaining notes are on the crystal's structure and ground state.", "r²SCAN+rVV10 puts Cu's and Ag's filled d levels too high, so such a compound's gap is typically 0.6 to 1.1 eV too narrow, and can close."], "values": {"powder_d_pm_per_V": 14.6, "largest_d_with_pump_and_harmonic_polarised_alike_pm_per_V": 15.7, "light_polarised_for_that_d": "at θ = 60° from z, at any φ", "d_pm_per_V": {"d31": -15.5, "d33": 14.3}, "refractive_indices_for_light_polarised": {"across c": 2.838, "along c": 2.796}, "miller_ratio_pm_per_V": 0.043}, "structure": {"cell": {"a": 10.718, "c": 6.154}, "sites": [["La", "6c", 0.1306, 0.3562, 0], ["Cu", "2a", 0, 0, 0.0274], ["Ge", "2b", "1/3", "2/3", 0.4147], ["Se", "2b", "1/3", "2/3", 0.7924], ["Se", "6c", 0.0926, 0.2524, 0.5165], ["Se", "6c", 0.1006, 0.5797, 0.2644]], "relaxed_in": "r²SCAN+rVV10", "starting_structure": "a measured one from the Crystallography Open Database"}, "ground_state": {"method": "r²SCAN+rVV10", "program": "dft", "energy_above_hull_meV_per_atom": 0, "magnetic_order": "none"}, "notes_on_the_results": {"notes": ["Miller's ratio is the powder's d over the cube of the mean linear susceptibility. The run bounds its own numerical error at 0.01 pm/V in an entry of d."]}, "run_times": {"this_property": ["r²SCAN DFPT Raman tensors and χ⁽²⁾ with their ground state (24 atoms, 36 k-points, further k-points of its own for the field's response): 19 min on 16 vCPUs (Intel Xeon)."]}}